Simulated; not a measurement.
{"formula": "Ti2TaO6", "space_group": "P4_2nm", "property": "surface energy and band edges", "of": {"face": "(1 1 0)", "termination": "3 O, with Ti4Ta2O6 at 1.31 Å beneath it as cut"}, "method": {"name": "r²SCAN+U (U = 1.4 eV on Ti) on a slab", "program": "dft", "known_error": "Magnets with a gap are untested, and on ten faces of other crystals ionisation energies were on average 0.8 eV too low in r²SCAN and 0.4 eV off in HSE06, and up to 1.7 and 1.1 too low. No slab in those tests had a U."}, "notes": ["The slab was started in the crystal's magnetic order, and no other was tried at the face.", "The band edges are the crystal's own, and leave out the face's states in the gap.", "The moments are sizes, for each element's outermost atoms, however deep those lie. Each is within a sphere whose radius is about 0.4 of its atom's shortest bond, so a change in that bond at the face changes the value by that alone.", "The cut breaks 6.6 Ti–O (1.97 to 2.03 Å) and 3.3 Ta–O (1.99 Å) bonds per nm², for the two new faces together.", "The slab is bare and stoichiometric. A learned potential (PET-OMat) chose its cut and starting positions, from which r²SCAN+U relaxed it, with its middle held. A reconstruction may have been missed.", "The values leave out spin–orbit coupling.", "The remaining notes are on the crystal's structure and ground state.", "r²SCAN+U can choose the wrong magnetic order, or give one to a crystal that really has none.", "A U can give moments to a compound with one d electron that really has none, as it does the metal SrVO₃, and VO₂, whose ions really pair.", "With a U, an order of the d orbitals can distort a crystal far more than it really does."], "caution": "Some of these results are doubtful; see the notes after them.", "structure": {"cell": {"a": 4.681, "c": 9.096}, "sites": [["Ti", "2a", 0, 0, 0], ["Ti", "2a", 0, 0, 0.3291], ["Ta", "2a", 0, 0, 0.6608], ["O", "4c", 0.1939, 0.1939, 0.8297], ["O", "4c", 0.1995, 0.1995, 0.155], ["O", "4c", 0.2028, 0.2028, 0.503]], "relaxed_in": "r²SCAN+U (U = 1.4 eV on Ti)", "starting_structure": "a guess, made by putting other elements into another crystal's structure, and relaxing or resizing it with learned potentials", "slab": {"atoms": 108, "thickness_A": 19.9, "surface_cell": {"a": 6.62, "b": 9.1, "gamma": 90.0}}}, "values": {"surface_energy_J_per_m2": 0.88, "ionisation_energy_eV": 5.15, "electron_affinity_eV": 4.4, "gap_at_face_eV": 0.63, "empty_surface_states_below_conduction_bottom_eV": 0.12, "tensile_surface_stress_averaged_over_directions_N_per_m": 1.4, "outer_atoms_move_out_from_slab_middle_A": {"O": -0.05}, "moment_within_spheres_of_topmost_atoms_μB": {"Ti": {"least": 0.01, "greatest": 0.63}}, "their_moment_within_spheres_in_the_crystal_μB": {"Ti": {"least": 0.02, "greatest": 0.65}}}, "ground_state": {"method": "r²SCAN+U", "program": "dft", "energy_above_hull_meV_per_atom": 2, "magnetic_order": "antiferromagnetic", "kind_of_order_is_decided_in_this_method": false}, "notes_on_the_results": {"notes": ["Those differ slightly, which adds to the error of any difference between the runs, and can by itself fail a check.", "The surface energy isn't converged with thickness, or else the two slabs' spins or orbitals are in different states: a thinner slab gives 0.79 J/m².", "A calculation of the band edges in HSE06 failed.", "The surface stress isn't converged with thickness: a thinner slab gives 2.3 N/m.", "In the slab's middle, the orbitals that have a U started from the crystal's own filling. Near its faces they went on from a thinner slab's, which had started from that too. The free atoms were slightly shaken. Some or all of the outer Ti ions ended in another filling than the crystal's. The outer ions' other fillings weren't searched, and one may lie lower.", "The remaining notes are on the crystal's structure and ground state.", "The crystal's relaxation began in space group P4_2/mnm with 18 atoms in the primitive cell, and didn't keep that symmetry.", "Against the structure on which the magnetic orders were first compared, the lowest one's relaxation shifts atoms by up to 0.07 Å."]}, "run_times": {"this_property": ["The learned potential PET-OMat, first guess at the structure, which DFT may not use (18 atoms): 9 s on 4 vCPUs (AMD EPYC).", "The learned potential PET-OMat, screening and relaxations of candidate slabs, 4 runs: from 1.8 min (at most 96 atoms, 1 face) to 4.7 min (at most 96 atoms, 11 faces) on 16 vCPUs, summing to 12 min.", "r²SCAN+U relaxation in a fixed cell, 6 runs (spin-polarised): from 63 s (18 atoms, 192 k-points, 8 steps) to 17 min (108 atoms, 12 k-points, cell with vacuum, 12 steps) on 16 vCPUs (AMD EPYC), summing to 42 min.", "r²SCAN+U single point, 8 runs (spin-polarised): from 31 s (18 atoms, 220 k-points) to 4.8 min (108 atoms, 20 k-points, cell with vacuum) on 16 vCPUs (AMD EPYC), summing to 13 min.", "r²SCAN+U single point with band energies (108 atoms, 20 k-points, bands at 17 k-points, spin-polarised, cell with vacuum): 8.8 min on 16 vCPUs (AMD EPYC).", "r²SCAN+U single point with band energies, 2 runs (18 atoms, bands at 1 k-point, spin-polarised): 26 s (75 k-points) and 31 s (108 k-points) on 4 vCPUs (AMD EPYC).", "HSE06 single point with band energies (18 atoms, 75 k-points, bands at 9 k-points, spin-polarised): 80 s on 16 vCPUs (AMD EPYC).", "HSE06 single point, unfinished (72 atoms, 6 k-points, spin-polarised, cell with vacuum): 20 h on 16 vCPUs (AMD EPYC).", "r²SCAN+U relaxation in a fixed cell (54 atoms, 15 k-points, spin-polarised, cell with vacuum, 17 steps): 46 min on 16 vCPUs (AMD EPYC).", "r²SCAN+U single point, with its SCF unconverged (144 atoms, 12 k-points, spin-polarised, cell with vacuum): 96 min on 32 vCPUs (AMD EPYC).", "r²SCAN+U single point (144 atoms, 12 k-points, spin-polarised, cell with vacuum): 5.0 h on 32 vCPUs (AMD EPYC).", "Together these used 565 vCPU-hours.", "These runs were for 3 cuts of its faces together."]}}